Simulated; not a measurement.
{"formula": "BaCuCrTe3", "space_group": "P2_1/m", "property": "band gap", "method": {"name": "HSE06, without phonons or spin–orbit coupling", "program": "dft", "known_error": "In our tests on 44 magnetic insulators of 3d metals, HSE06 missed the measured gap, mostly an edge of absorption, by 0.7 eV on average, and was usually too wide."}, "notes": ["Whether the gap is direct is judged in the zone of the magnetic cell, which is twice as large as the crystal's primitive cell and folds its bands.", "Spin–orbit coupling, which is left out, may narrow or close this gap.", "In our tests on 257 tellurides, it took 0.2 eV off the gap in the median, and up to 0.6.", "HSE06 can open a false gap in a magnetic chalcogenide, pnictide or intermetallic compound of V, Cr, Fe, Co or Ni that is really a metal, or make a real gap far too wide: in one of our tests three times the measured one.", "HSE06 with spin–orbit coupling isn't set up here for magnets.", "The remaining notes are on the crystal's structure and ground state.", "The ground state's band edges weren't searched for again with spin–orbit coupling, so its gap with that may be too wide. The ground state's two gaps alone don't show whether spin–orbit coupling has inverted the bands.", "r²SCAN+rVV10 can choose the wrong magnetic order, or give one to a crystal that really has none."], "caution": "The crystal's structure or ground state is in some doubt; see the notes after the results.", "structure": {"cell": {"a": 8.622, "b": 4.24, "c": 9.61, "beta": 105.93}, "sites": [["Ba", "2e", 0.1991, 0.25, 0.2606], ["Cu", "2e", 0.0665, 0.25, 0.5759], ["Cr", "2e", 0.6689, 0.25, 0.1496], ["Te", "2e", 0.1242, 0.25, 0.8657], ["Te", "2e", 0.5417, 0.25, 0.8551], ["Te", "2e", 0.7553, 0.25, 0.449]], "relaxed_in": "r²SCAN+rVV10", "starting_structure": "a calculated one from the Alexandria database"}, "values": {"band_gap_eV": 0.58, "gap_type": "direct", "least_direct_gap_eV": 0.58, "band_gap_with_spin_orbit_eV": null}, "ground_state": {"method": "r²SCAN+rVV10", "program": "dft", "energy_above_hull_meV_per_atom": 42, "band_gap_eV": 0.18, "band_gap_with_spin_orbit_eV": 0.1, "magnetic_order": "antiferromagnetic", "kind_of_order_is_decided_in_this_method": false}, "notes_on_the_results": {"notes": ["The remaining notes are on the crystal's structure and ground state.", "The magnetic order is undecided, since the lowest states are too close to rank with confidence.", "Calculated moments can open a gap as narrow as this crystal's in one that is really a metal, as r²SCAN's do in TaSe₂, though a real gap may also be wider."]}, "run_times": {"this_property": ["HSE06 single point with band energies, 3 runs (24 atoms, 15 k-points, spin-polarised): from 76 s (bands at 7 k-points) to 90 s (bands at 8 k-points) on 32 vCPUs, summing to 4.0 min.", "PBEsol+U single point, 6 runs (24 atoms, 6 k-points, spin-polarised): 20 to 45 s each on 4 vCPUs (AMD EPYC), summing to 3.4 min.", "PBEsol+U search for the lowest filling of the orbitals (24 atoms, 6 k-points, spin-polarised, light settings): 31 s on 4 vCPUs (AMD EPYC).", "Together these used 2.4 vCPU-hours."]}}